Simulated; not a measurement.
{"formula": "AgMg2AlSe4", "space_group": "I-42m", "property": "electronic permittivity and Born charges", "method": {"name": "HSE06 perturbation theory, with the ions held, on the structure from r²SCAN+rVV10", "program": "dft", "known_error": "In our tests of HSE06 on 19 crystals without moments, the electronic permittivity was typically 2% from the measured one, and at worst 35% too low."}, "notes": ["The indices and the reflectance, at normal incidence, hold well below the gap and above the vibrations, and the polarisability is by Clausius and Mossotti's relation. A single permittivity is a mean over directions, and the single index and the reflectance follow from the mean electronic permittivity. The principal indices are listed lowest first, and the birefringence is their spread.", "Tensors have x along a and y in the plane of a and b, and a Born tensor is that of the atom at its site's listed position, with a row for each direction of the field.", "The structure's stability wasn't tested in HSE06.", "The remaining notes are on the crystal's structure and ground state.", "r²SCAN+rVV10 puts Cu's and Ag's filled d levels too high, so such a compound's gap is typically 0.6 to 1.1 eV too narrow, and can close."], "values": {"electronic_permittivity": 4.95, "refractive_index": 2.23, "principal_refractive_indices": [2.193, 2.241, 2.241], "birefringence": 0.048, "reflectance_below_the_gap": 0.144, "electronic_polarisability_Å3_per_formula_unit": 27.3, "electronic_permittivity_tensor": [[5.02, 0, 0], [0, 5.02, 0], [0, 0, 4.81]], "born_charges_e": [{"site": "Ag", "mean": 1.07, "tensor": [[1.21, 0, 0], [0, 1.21, 0], [0, 0, 0.81]]}, {"site": "Mg", "mean": 1.94, "tensor": [[1.89, 0.1, 0], [-0.1, 1.89, 0], [0, 0, 2.04]]}, {"site": "Al", "mean": 2.45, "tensor": [[2.51, 0, 0], [0, 2.51, 0], [0, 0, 2.33]]}, {"site": "Se", "mean": -1.85, "tensor": [[-1.87, -0.1, 0.33], [-0.1, -1.87, 0.33], [0.24, 0.24, -1.8]]}]}, "structure": {"cell": {"a": 5.971, "c": 11.289}, "sites": [["Ag", "2a", 0, 0, 0], ["Mg", "4d", 0, 0.5, 0.25], ["Al", "2b", 0, 0, 0.5], ["Se", "8i", 0.2305, 0.2305, 0.3775]], "relaxed_in": "r²SCAN+rVV10", "starting_structure": "a calculated one from the Alexandria database"}, "ground_state": {"method": "r²SCAN+rVV10", "program": "dft", "energy_above_hull_meV_per_atom": 10, "magnetic_order": "none"}, "run_times": {"this_property": ["HSE06 single point (8 atoms, 3×3×3 k-mesh): 62 s on 16 vCPUs (Intel Xeon).", "HSE06 DFPT permittivity and Born charges with their ground state (8 atoms, 3×3×3 k-mesh, 4×4×4 k-mesh for the field's response in a reduced basis, 2×2×2 k-mesh for the exact exchange in that response): 7.3 min on 32 vCPUs (AMD EPYC).", "Together these used 4.2 vCPU-hours."]}}